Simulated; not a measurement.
{"property": "binding energies and charge levels of a defect pair", "host": "wurtzite AlN", "formula": "AlN", "space_group": "P6_3mc", "defect": "Ge on a site of Al next to a vacancy of Al", "symbol": "Ge_Al–v_Al", "method": "The defects' values and the gaps are calculated by DFT, and not measured. The main ones are the hybrid HSE06's, with PBE0's and r²SCAN's beside them where those were obtained. The program is the DFT code (and for some runs version 0.2.0), a plane-wave PAW code, at 420 eV, with one mean-value k-point in each supercell. In every functional the cell is held at r²SCAN's lattice, and the host's sites and the distances between them are r²SCAN's. At each charge r²SCAN relaxed many starts in the small cell (sites, bonds made or broken, spins and random moves), and the best of those in the main cell. HSE06 then relaxed the best few at the charges that might be stable, with further starts where a carrier might settle on one atom. PBE0, whose gap is wider, relaxed HSE06's lowest states again. Charged cells have Kumagai and Oba's correction (Phys. Rev. B 89, 195205), by our own code, with the static permittivity. Band edges are the perfect crystal's in the same functional, a hybrid's from a coarse mesh plus r²SCAN's change to a fine one, and they aren't shifted to the measured gap. As a check of the size, r²SCAN's lowest structures were relaxed again in the large cell. There is no spin–orbit coupling, dispersion term or vibrational energy. Each run's spin is collinear and fixed. Open shells with no net spin were tried only on dangling bonds in a covalent crystal, or where some moments had turned over by themselves. Holes on separate anions were mostly tried only with parallel spins, so their net spin is undecided.", "known_error": "Against 60 measured levels of pairs, most of them in Si and none a deep one in an oxide, this method's HSE06 missed by 0.09 eV on average and by at most 0.42, so close levels or spins may be in the wrong order, and 14 of the 60 came out metastable or at or beyond a band's edge. Against 18 measured binding energies HSE06 missed by 0.21 eV on average and by at most 0.74, nearly always binding too strongly. Other functionals' values weren't checked against measurements. Levels in wide-gap oxides and nitrides are probably less sure, since they move with the share of exact exchange. The large cell moved about 95% of r²SCAN's levels and bindings by 0.09 eV or less, though it tends to move a layered host's further. Searching 61 defects again, with three times the random moves, found a lower state in HSE06 for 5 of them, by 0.2 to 0.5 eV, and at 7 of 183 stable charges.", "definitions": "The two parts are nearest neighbours of their kinds of site, and an interstitial lies beside its partner or on an atom beside it. A binding energy is the separate parts' energy less the pair's, so it's positive where they attract. At a fixed charge the parts share it in the cheapest way that their counted states allow, which may leave a hole (h⁺) or an electron (e⁻) to the crystal. At a given Fermi level each has its own stable charge, and electrons come and go at that level. A neutral defect is the lowest of its neutral state and its charged ones with their carriers given to the crystal, at the band's edge or self-trapped. Each charge has the lowest sites, shape and spin that were found for it, so a level may join states on unlike sites. Levels are thermodynamic. Stable charges, structures and unlabelled values are HSE06's. A level at or just beyond an edge is of a localised state, and may lie inside the real gap, above all where HSE06's is too narrow. Another functional's values are for the same charges, from its own valence band, and may lie outside its own gap. They're left out where no such state was obtained in it, or its lowest isn't counted. A state isn't counted if a carrier has over 30% of its weight spread on the far half of the atoms, so shallow, hydrogen-like levels are missing, and such a donor or acceptor shows as charged across the gap. Nor is one in which the host breaks down at an extreme charge, by joining its anions with more holes than the parts bring or by further atoms leaving their sites, though most that have a milder charge's shape do count, as do most pairs with v_O at +2. Such states weren't searched in full. A state's energy is its cell's less the perfect cell's, with its electrons exchanged at the valence band's top and no reservoir for its atoms. Its nearest atoms are in Å from its middle. An atom's moment is the spin in its share of the cell, which can be a neighbour's dangling bond's. A small v is a vacancy.", "notes_with_values_in_HSE06_unless_they_name_another_method": ["Some of these results are doubtful; see the notes after them."], "band_gap_eV": {"HSE06": 5.6, "PBE0": 6.32, "r2SCAN": 4.88}, "binding_energies": {"at_fixed_charge": [{"reaction": "Ge_Al(+1) + v_Al(+1) → Ge_Al–v_Al(+2)", "binding_eV": {"HSE06": -0.5, "PBE0": -0.51, "r2SCAN": -0.48, "r2SCAN_in_the_large_cell": -0.47}}, {"reaction": "Ge_Al(+1) + v_Al(0) → Ge_Al–v_Al(+1)", "binding_eV": {"HSE06": 0.26, "PBE0": 0.27, "r2SCAN": 0.19, "r2SCAN_in_the_large_cell": 0.19}}, {"reaction": "Ge_Al(+1) + v_Al(-1) → Ge_Al–v_Al(0)", "binding_eV": {"HSE06": 0.89, "PBE0": 0.89, "r2SCAN": 0.87, "r2SCAN_in_the_large_cell": 0.9}}, {"reaction": "Ge_Al(+1) + v_Al(-2) → Ge_Al–v_Al(-1)", "binding_eV": {"HSE06": 1.29, "PBE0": 1.29, "r2SCAN": 1.3, "r2SCAN_in_the_large_cell": 1.35}}, {"reaction": "Ge_Al(+1) + v_Al(-3) → Ge_Al–v_Al(-2)", "binding_eV": {"HSE06": 1.74, "PBE0": 1.74, "r2SCAN": 1.73, "r2SCAN_in_the_large_cell": 1.67}}], "by_fermi_level_in_HSE06": [{"fermi_level": "the valence band's top", "reaction": "Ge_Al(+1) + v_Al(+1) → Ge_Al–v_Al(+2)", "binding_eV": {"HSE06": -0.5}}, {"fermi_level": "mid-gap", "reaction": "Ge_Al(+1) + v_Al(-2) + e⁻ → Ge_Al–v_Al(-2)", "binding_eV": {"HSE06": 1.69}}, {"fermi_level": "the conduction band's bottom", "reaction": "Ge_Al(-1) + v_Al(-3) → Ge_Al–v_Al(-2) + 2 e⁻", "binding_eV": {"HSE06": 0.08}}], "between_neutral_defects_in_HSE06": {"binding_eV": {"HSE06": 4.1}, "with_their_carriers_in_the_crystal": []}, "further_apart_in_r2SCAN": {"charge": -2, "about": "Some pairings beyond nearest neighbours, on the nearest pair's kinds of site, each relaxed once at its spin, with no search. A negative energy means that it's bound more strongly.", "pairings": [{"sites_apart_Å": 4.37, "energy_above_the_nearest_pair_eV": {"r2SCAN": 0.47}}, {"sites_apart_Å": 4.37, "energy_above_the_nearest_pair_eV": {"r2SCAN": 0.54}}, {"sites_apart_Å": 4.37, "energy_above_the_nearest_pair_eV": {"r2SCAN": 0.56}}]}}, "stable_charges_in_HSE06": [2, 1, 0, -1, -2], "charge_transition_levels": [{"transition": "(+2/+1)", "above_valence_band_eV": {"HSE06": 0.25, "PBE0": 0.63, "r2SCAN": -0.34, "r2SCAN_in_the_large_cell": -0.31}, "below_conduction_band_in_HSE06_eV": 5.35}, {"transition": "(+1/0)", "above_valence_band_eV": {"HSE06": 1.39, "PBE0": 1.77, "r2SCAN": 0.81, "r2SCAN_in_the_large_cell": 0.81}, "below_conduction_band_in_HSE06_eV": 4.2}, {"transition": "(0/-1)", "above_valence_band_eV": {"HSE06": 2.0, "PBE0": 2.38, "r2SCAN": 1.52, "r2SCAN_in_the_large_cell": 1.51}, "below_conduction_band_in_HSE06_eV": 3.59}, {"transition": "(-1/-2)", "above_valence_band_eV": {"HSE06": 2.4, "PBE0": 2.78, "r2SCAN": 1.95, "r2SCAN_in_the_large_cell": 2.02}, "below_conduction_band_in_HSE06_eV": 3.2}], "parts_alone": {"Ge_Al": {"stable_charges_in_HSE06": [1, -1], "charge_transition_levels": [{"transition": "(+1/-1)", "above_valence_band_eV": {"HSE06": 4.77, "PBE0": 5.15, "r2SCAN": 4.16, "r2SCAN_in_the_large_cell": 4.16}, "below_conduction_band_in_HSE06_eV": 0.83}], "levels_of_metastable_charges_between": [{"transition": "(+1/0)", "above_valence_band_eV": {"HSE06": 5.24, "PBE0": 5.63, "r2SCAN": 4.56, "r2SCAN_in_the_large_cell": 4.56}, "below_conduction_band_in_HSE06_eV": 0.36}, {"transition": "(0/-1)", "above_valence_band_eV": {"HSE06": 4.3, "PBE0": 4.67, "r2SCAN": 3.76, "r2SCAN_in_the_large_cell": 3.75}, "below_conduction_band_in_HSE06_eV": 1.3}]}, "v_Al": {"stable_charges_in_HSE06": [1, 0, -1, -2, -3], "charge_transition_levels": [{"transition": "(+1/0)", "above_valence_band_eV": {"HSE06": 1.01, "PBE0": 1.41, "r2SCAN": 0.33, "r2SCAN_in_the_large_cell": 0.35}, "below_conduction_band_in_HSE06_eV": 4.59}, {"transition": "(0/-1)", "above_valence_band_eV": {"HSE06": 2.03, "PBE0": 2.39, "r2SCAN": 1.5, "r2SCAN_in_the_large_cell": 1.51}, "below_conduction_band_in_HSE06_eV": 3.57}, {"transition": "(-1/-2)", "above_valence_band_eV": {"HSE06": 2.4, "PBE0": 2.77, "r2SCAN": 1.94, "r2SCAN_in_the_large_cell": 1.96}, "below_conduction_band_in_HSE06_eV": 3.2}, {"transition": "(-2/-3)", "above_valence_band_eV": {"HSE06": 2.85, "PBE0": 3.22, "r2SCAN": 2.38, "r2SCAN_in_the_large_cell": 2.34}, "below_conduction_band_in_HSE06_eV": 2.75}]}}, "states": [{"method": "HSE06", "charge": 3, "stable_for_fermi_levels_eV": null, "net_spin_μB": 3, "structure": "One Ge lies on a 4-fold site of Al, with 4 N at 1.84 to 1.95 Å. A 4-fold site of Al is empty, 3.13 Å from the Ge. Of the host's other atoms, these have drawn together: N–N from 3.11 to 1.38 Å. Of the host's other atoms, these have drawn apart: Al–N from 1.89 to 3.16 Å and N–Al from 1.89 to 3.04 Å. Its largest moments, in μB, are 0.85 on N, 0.83 on N, 0.51 on N and 0.39 on N.", "energy_eV": {"HSE06": -3209.706}, "of_which_Kumagai_Oba_correction_eV": 1.554}, {"method": "HSE06", "charge": 2, "stable_for_fermi_levels_eV": [0.0, 0.25], "net_spin_μB": 0, "structure": "One Ge lies on a 4-fold site of Al, with 4 N at 1.85 to 1.87 Å. A 4-fold site of Al is empty, 3.17 Å from the Ge. Its largest moments, in μB, are -0.84 on N, 0.84 on N, 0.83 on N and -0.81 on N. With opposed moments it may be a broken-symmetry stand-in, in which case the true spin state and the gaps to other spins may differ.", "energy_eV": {"HSE06": -3210.641}, "of_which_Kumagai_Oba_correction_eV": 0.686, "nearest_atoms": ["Ge 0.80 1.37 0.01", "N 2.29 0.45 -0.61", "N 0.76 3.12 -0.60", "N 0.75 1.33 1.87", "N -0.79 0.69 -0.69", "N 0.95 -2.38 -0.69", "N -2.56 -2.38 -0.68", "N -0.81 -1.36 2.13"], "next_state_found": {"method": "HSE06", "higher_by_eV": {"HSE06": 0.02}, "net_spin_μB": 2, "structure": "One Ge lies on a 4-fold site of Al, with 4 N at 1.85 to 1.87 Å. A 4-fold site of Al is empty, 3.17 Å from the Ge. Its largest moments, in μB, are 0.85 on N, 0.84 on N, -0.83 on N and 0.82 on N. With opposed moments it may be a broken-symmetry stand-in, in which case the true spin state and the gaps to other spins may differ."}}, {"method": "HSE06", "charge": 1, "stable_for_fermi_levels_eV": [0.25, 1.39], "net_spin_μB": 3, "structure": "One Ge lies on a 4-fold site of Al, with 4 N at 1.81 to 1.89 Å. A 4-fold site of Al is empty, 3.01 Å from the Ge. Its largest moments, in μB, are 0.83 on N, 0.83 on N, 0.81 on N and 0.14 on N.", "energy_eV": {"HSE06": -3210.391}, "of_which_Kumagai_Oba_correction_eV": 0.133, "nearest_atoms": ["Ge 0.78 0.45 -1.21", "N 0.87 0.50 0.60", "N -0.76 -0.44 -1.86", "N 0.77 2.22 -1.87", "N 2.31 -0.44 -1.87", "N -2.54 0.57 0.55", "N -0.78 -2.48 0.54", "N -0.78 -0.45 3.37"], "next_state_found": {"method": "HSE06", "higher_by_eV": {"HSE06": 0.01}, "net_spin_μB": 1, "structure": "One Ge lies on a 4-fold site of Al, with 4 N at 1.81 to 1.89 Å. A 4-fold site of Al is empty, 3.01 Å from the Ge. Its largest moments, in μB, are 0.84 on N, -0.83 on N and 0.81 on N. With opposed moments it may be a broken-symmetry stand-in, in which case the true spin state and the gaps to other spins may differ."}}, {"method": "HSE06", "charge": 0, "stable_for_fermi_levels_eV": [1.39, 2.0], "net_spin_μB": 2, "structure": "One Ge lies on a 4-fold site of Al, with 4 N at 1.79 to 1.90 Å. A 4-fold site of Al is empty, 3.01 Å from the Ge. Its largest moments, in μB, are 0.81 on N, 0.77 on N and 0.14 on N.", "energy_eV": {"HSE06": -3208.997}, "of_which_Kumagai_Oba_correction_eV": 0, "nearest_atoms": ["Ge 0.78 0.45 -1.21", "N 0.92 0.55 0.58", "N -0.75 -0.44 -1.87", "N 2.31 -0.44 -1.88", "N 0.77 2.22 -1.88", "N -0.80 -2.38 0.61", "N -2.54 0.56 0.54", "N -0.79 -0.45 3.35"]}, {"method": "HSE06", "charge": -1, "stable_for_fermi_levels_eV": [2.0, 2.4], "net_spin_μB": 1, "structure": "One Ge lies on a 4-fold site of Al, with 4 N at 1.79 to 1.91 Å. A 4-fold site of Al is empty, 3.00 Å from the Ge. Its largest moments, in μB, are 0.79 on N.", "energy_eV": {"HSE06": -3206.993}, "of_which_Kumagai_Oba_correction_eV": 0.269, "nearest_atoms": ["Ge -0.77 0.45 -1.20", "N -0.95 0.55 0.57", "N 0.75 -0.43 -1.86", "N -0.77 2.23 -1.88", "N -2.31 -0.44 -1.89", "N 2.48 0.54 0.60", "N 0.77 -2.43 0.60", "N 0.77 -0.45 3.36"]}, {"method": "HSE06", "charge": -2, "stable_for_fermi_levels_eV": [2.4, 5.6], "net_spin_μB": 0, "structure": "One Ge lies on a 4-fold site of Al, with 4 N at 1.78 to 1.91 Å. A 4-fold site of Al is empty, 3.00 Å from the Ge.", "energy_eV": {"HSE06": -3204.591}, "of_which_Kumagai_Oba_correction_eV": 0.885, "nearest_atoms": ["Ge -0.77 0.45 -1.21", "N -0.96 0.56 0.56", "N 0.75 -0.43 -1.87", "N -0.77 2.23 -1.89", "N -2.31 -0.45 -1.89", "N 2.49 0.55 0.58", "N 0.77 -2.45 0.57", "N 0.77 -0.45 3.55"], "next_state_found": {"method": "HSE06", "higher_by_eV": {"HSE06": 0.18}, "net_spin_μB": 0, "structure": "One Ge lies on a 4-fold site of Al, with 4 N at 1.78 to 1.93 Å. A 4-fold site of Al is empty, 3.04 Å from the Ge."}}, {"method": "HSE06", "charge": -3, "stable_for_fermi_levels_eV": null, "net_spin_μB": 1, "structure": "One Ge lies on a 4-fold site of Al, with 4 N at 1.83 to 2.03 Å. A 4-fold site of Al is empty, 3.26 Å from the Ge. Its largest moments, in μB, are 0.28 on Ge, 0.15 on N, 0.15 on N and 0.13 on N.", "energy_eV": {"HSE06": -3198.061}, "of_which_Kumagai_Oba_correction_eV": 1.883}, {"method": "HSE06", "charge": -4, "stable_for_fermi_levels_eV": null, "net_spin_μB": 0, "structure": "One Ge lies on a 4-fold site of Al, with 3 N at 1.84 to 2.08 Å. A 4-fold site of Al is empty, 3.10 Å from the Ge. Of the host's other atoms, these have drawn together: N–Al from 3.08 to 1.96 Å.", "energy_eV": {"HSE06": -3192.508}, "of_which_Kumagai_Oba_correction_eV": 3.206}], "search": {"charges_tried": [-4, -3, -2, -1, 0, 1, 2, 3, 4], "r2SCAN_relaxations_in_the_small_cell": 509, "r2SCAN_relaxations_in_the_main_cell": 57, "HSE06_relaxations": 23}, "host_crystal": {"lattice": "relaxed in r²SCAN", "primitive_cell_Å": ["3.1066 0.0000 0.0000", "-1.5533 2.6904 0.0000", "0.0000 0.0000 4.9785"], "atoms_Å": ["Al 0.0000 1.7936 0.0010", "Al 1.5533 0.8968 2.4902", "N 0.0000 1.7936 1.9008", "N 1.5533 0.8968 4.3900"], "static_permittivity_in_r2SCAN_xx_yy_zz": [7.7, 7.7, 9.1], "supercells": {"small": {"atoms": 72, "nearest_image_Å": 9.6}, "main": {"atoms": 160, "nearest_image_Å": 12.4, "matrix": [[-4, 0, 0], [1, -2, 2], [2, 5, 0]], "k_point": [0.188, 0.145, 0.25]}, "large": {"atoms": 320, "nearest_image_Å": 15.9}}}, "notes_on_the_results": {"notes_with_values_in_HSE06_unless_they_name_another_method": ["Ge_Al–v_Al(+2) has another spin within 0.1 eV, so its spin is undecided.", "Ge_Al–v_Al(+1) has another spin within 0.1 eV, so its spin is undecided.", "v_Al(+1) has another spin within 0.1 eV, so its spin is undecided.", "In r²SCAN, at some Fermi levels, the atoms of v_Al are lower as another defect of charge +3, which isn't counted. There: One N lies on a 4-fold site of Al, with 3 N at 1.57 to 1.58 Å. A 4-fold site of N is empty, 2.01 Å from the N. Of the host's other atoms, these have drawn together: Al–N from 3.08 to 2.26 Å."]}, "run_times": ["search of many r²SCAN relaxations, four at a time, in the small cell, 14 runs (71 to 72 atoms): 427 to 1,619 s each on 16 vCPUs (AMD EPYC).", "r²SCAN relaxation, in the main cell, 61 runs: 26 to 241 s each on 8 vCPUs (AMD EPYC).", "HSE06 band edges, in the primitive cell (4 atoms): 8 s on 32 vCPUs (AMD EPYC).", "r²SCAN band edges, in the primitive cell, 2 runs (4 atoms): 6 to 10 s each on 32 vCPUs (AMD EPYC).", "HSE06 relaxation, in the main cell, 24 runs: 5 to 12 s each on one H100.", "r²SCAN relaxation, in the large cell: 29 s on 32 vCPUs (AMD EPYC).", "r²SCAN relaxation, in the large cell, 5 runs: 5 to 7 s each on one H100.", "PBE0 relaxation, in the main cell, 6 runs: 4 to 9 s each on one H100.", "PBE0 band edges, in the primitive cell (4 atoms): 9 s on 32 vCPUs (AMD EPYC)."]}